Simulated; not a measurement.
{"formula": "Sr2AgCuS2F2", "space_group": "P-4m2", "property": "elastic stiffness", "method": {"name": "r²SCAN, from the stresses under small strains with the atoms relaxed, at 0 K", "program": "dft", "known_error": "In our tests of r²SCAN on semiconductors and insulators without moments, the bulk modulus was typically 6% from the measured one (167 crystals), and the shear modulus 4%, mostly too high (57)."}, "notes": ["The remaining notes are on the crystal's structure and ground state.", "r²SCAN puts Cu's and Ag's filled d levels too high, so such a compound's gap is typically 0.6 to 1.1 eV too narrow, and can close."], "caution": "Some of these results are doubtful; see the notes after them.", "structure": {"cell": {"a": 4.007, "c": 8.908}, "sites": [["Ag", "1a", 0, 0, 0], ["Sr", "2g", 0, 0.5, 0.3386], ["Cu", "1b", 0.5, 0.5, 0], ["S", "2g", 0, 0.5, 0.8206], ["F", "1c", 0.5, 0.5, 0.5], ["F", "1d", 0, 0, 0.5]], "relaxed_in": "r²SCAN", "starting_structure": "a calculated one from the Open Quantum Materials Database"}, "values": {"bulk_modulus_GPa": null, "shear_modulus_GPa": null, "young_modulus_GPa": null, "poisson_ratio": null, "elastically_stable": null, "elastic_constants_GPa": null, "density_g_per_cm3": 5.21}, "ground_state": {"method": "r²SCAN", "program": "dft", "energy_above_hull_meV_per_atom": 34, "magnetic_order": "none"}, "notes_on_the_results": {"notes": ["A strain of about 1% moves atoms by up to 0.39 Å, and that cell ends about 11 meV per atom below the relaxed crystal. So the crystal is unstable, or only a small barrier keeps it from a lower structure, and there are no reliable elastic constants. Atoms of the site Cu move furthest, one of them roughly along [201], under the strain ε₂ = −1%, ε₅ = +1.5% (x along a and y in the plane of a and b).", "A linear fit to the stresses all the same gives, in GPa, C₁₁ = 132, C₁₂ = 39.6, C₁₃ = 51.0, C₃₃ = 90.9, C₄₄ = −99.5, C₆₆ = 25.8 (atoms relaxed under strains of about 1%, x along a and y in the plane of a and b). By those the crystal would be mechanically unstable, but such a fit can't show that it is. These numbers may be far off, and don't count as results.", "That fit includes the lower structure's stress, so its numbers aren't this crystal's."]}, "run_times": {"this_property": ["r²SCAN relaxation in a fixed cell for the elastic constants, 2 runs (8 atoms, 128 k-points, 8 steps): 20 to 21 s each on 16 vCPUs (AMD EPYC).", "r²SCAN relaxation in a fixed cell for the elastic constants, 2 runs (8 atoms, 128 k-points, 3 steps): 22 to 27 s each on 4 vCPUs (AMD EPYC).", "Together these used 14 vCPU-minutes."]}}